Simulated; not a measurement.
{"formula": "Cs3ThPu2Te6", "space_group": "C2/m", "property": "altermagnetism and spin splitting", "method": {"name": "r²SCAN+rVV10", "program": "dft", "known_error": "Its classing of a given order agreed with a second analysis for all 137 antiferromagnets in our tests, so it is as sure as the calculated order and structure."}, "notes": ["In the calculated order, spins are opposed in half of the Pu–Pu pairs at 4.64 Å and in all at 4.65 Å. The real crystal's pattern can be another.", "The values leave out spin–orbit coupling.", "The remaining notes are on the crystal's structure and ground state.", "A partly filled 5f shell has several states in r²SCAN, and a calculation can end in one that is up to 0.1 eV per atom above the lowest, with another gap and another ranking of the magnetic orders. In our tests, r²SCAN's volumes for metals with moments on plutonium ran from 6% too small to 10% too large.", "The moments on plutonium are the spins alone, without the orbital moment, which opposes the spin and is usually as large or larger. The real moments on plutonium, and their order, may be quite different, and in many such metals they vanish. With five 5f electrons plutonium's real moment is about 1 μB at most, and with six it is zero, so a larger spin here doesn't mean a larger real moment.", "r²SCAN+rVV10 can give a metal moments that are too large, or that the real one lacks, and can choose the wrong order."], "caution": "The crystal's structure or ground state is in some doubt; see the notes after the results.", "structure": {"cell": {"a": 8.026, "b": 13.944, "c": 9.265, "beta": 106.87}, "sites": [["Cs", "2a", 0, 0, 0], ["Cs", "4g", 0, 0.3306, 0], ["Th", "2d", 0, 0.5, 0.5], ["Pu", "4h", 0, 0.1668, 0.5], ["Te", "4i", 0.2381, 0, 0.6972], ["Te", "8j", 0.2289, 0.3366, 0.6959]], "relaxed_in": "r²SCAN+rVV10", "starting_structure": "a calculated one from the Alexandria database"}, "values": {"is_altermagnet": false, "largest_spin_moment_within_a_sphere_μB": 5.27}, "ground_state": {"method": "r²SCAN+rVV10", "program": "dft", "energy_above_hull_meV_per_atom": 0, "magnetic_order": "antiferromagnetic"}, "notes_on_the_results": {"notes": ["It isn't an altermagnet, since a translation takes one spin's atoms to the other's, which makes the two spins' bands the same at every k-point. None of the orders that were searched is one.", "The remaining notes are on the crystal's structure and ground state.", "In its magnetic order, a distortion strains the crystal by up to 0.3% and shifts atoms by up to 0.01 Å, which is averaged out in the structure that is given.", "The ground state's Fermi level lies less than 0.1 eV above a gap of about 0.4 eV, with 2 electrons between them for every 24 atoms. Spin–orbit coupling, which is left out, splits the 5f bands of plutonium, and DFT can miss strong correlation in them, so the real states at the Fermi level may be quite different."]}}